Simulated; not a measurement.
{"material": "amorphous SiO₂/largely crystalline HfO₂ with an oxide layer of 50% Eu and 50% Nb", "family": "dipole layers between amorphous silica and largely crystalline hafnia", "design": {"dopant": "Eu", "codopant": "Nb", "share": 50}, "added_cations_1e14_per_cm2": {"Eu": 3.63, "Nb": 3.63}, "method": "Learned potentials made this structure. NEP89 quenched the two films, and PET-MAD relaxed them, and then, with every mass set to 25 u, melted the middle of the stack at 5000 K, held it at 3200 K for 4.5 ps, cooled it to 1400 K in 9 ps and then to 100 K, and relaxed it. r²SCAN in VASP at 420 eV (PAW, Γ point, dipole correction) then relaxed it for up to 12 steps, towards 0.12 eV/Å. Atoms tagged 0 stayed where the potentials put them, and those tagged 2 moved as one body. A threshold shift is the vacuum step of a blank, which is the same stack with a layer of HfO₂, less this stack's. The learned potential is poor for open 4f shells, so it melted Y in place of Eu, and only the DFT relaxation tells the two apart. There Eu is trivalent, with its 4f electrons held in the core, so their levels are left out of the gap. Our DFT code has no PAW file of Eu, Gd or Yb with 4f in the core, so VASP calculated these cells. The undoped ones are our DFT code's.", "check_against_measurements": "This method missed its check: for six elements, differences between mean shifts were 0.32 V off, where 0.25 was allowed and predicting no change gives 0.44. That supports a large change's direction, and not its size. The other quantities are unchecked. No measured shift was compared for Eu. No measured shift was compared for Nb.", "limits": "There is no silicon channel, gate metal or fixed charge, and the layer was put at the interface by hand. The potentials have no explicit long-range electrostatics. PET-MAD's energies favour large dipoles more than r²SCAN's do, so it probably exaggerates differences between layers. The slab's free faces can set its gap. The melt's height is fixed by an assumed volume for each oxide, which the added thickness mostly repeats.", "note": "This is one small glass. Its step scatters from glass to glass by 0.6 to 1.2 V, depending on the layer, so only the mean of many is a prediction. A state's shares are of its weight inside VASP's PAW spheres, and another division would give other shares.", "zero_of_the_shifts": "The blank only adds HfO₂ to HfO₂, which should shift nothing, yet its vacuum step lies 0.26 ± 0.05 V from that of the stack with no layer, for an unknown cause. So the zero of these shifts is unsure by about that much, and those from the blank were mostly more negative than the measured ones. This layer's mean shift is negative from the blank and positive from the stack with no layer, so the calculation doesn't show which way it moves a threshold.", "threshold_shift_of_all_cells_V": {"mean": -0.213, "standard_error": 0.067, "cells": 127, "mean_from_the_stack_with_no_layer": 0.052}, "r2SCAN": {"vacuum_step_hafnia_less_silica_eV": -2.159, "slab_gap_eV": 2.903, "highest_filled_state_shares": {"Si": 0.01, "O": 0.96, "Hf": 0.0, "Eu": 0.03, "Nb": 0.0}, "lowest_empty_state_shares": {"Si": 0.0, "O": 0.14, "Hf": 0.07, "Eu": 0.01, "Nb": 0.78}, "threshold_shift_V": 0.465, "largest_force_left_eV_per_angstrom": 0.44, "dopants": {"Eu": {"effective_coordination_number": 5.51, "oxygen_bond_angstrom": 2.285, "share_of_its_oxygens_on_Si": 0.3, "share_of_its_oxygens_on_Hf": 0.61}, "Nb": {"effective_coordination_number": 4.84, "oxygen_bond_angstrom": 1.957, "share_of_its_oxygens_on_Si": 0.19, "share_of_its_oxygens_on_Hf": 0.67}}, "Si_O_Si_bridges": 43, "oxygens_on_one_Si": 10, "O_O_bonds": 0}, "structure_from_the_learned_potentials": {"cell_angstrom": [10.5, 10.5, 30.0], "elements": "Si O O O O O Si O O O O O Si Si O Si O O O Si O O O Si O Si Si Si O O Si Si O Si Si Si O O O Si Si O Si O O Si O O O O O Si O Si O O O O Si O Si O Si O O O O O O O O O O O O O O O Hf Hf O O O O O Hf Hf Hf Hf O O O O O O O Hf O Hf Hf O Hf O Hf Hf O O O O O Hf O O O O O O Hf O O O Hf O O Hf Hf O Hf O O Hf O Hf Hf O Hf O O O O O O Hf Hf O O O Eu Nb Eu O Nb O O Eu Eu O O O O O O O O Nb Nb O O", "tags": "110111110011111110000100100001110110001000001000001010101010001011100111111222121221212111212211212222212221112112122112121111122212212211122211111111111111111111111111", "positions_angstrom": [[9.637, 1.68, 12.027], [2.565, 5.706, 14.227], [5.498, 1.942, 7.968], [5.592, 8.479, 12.099], [9.84, 0.115, 12.361], [3.741, 7.765, 10.196], [2.552, 6.763, 9.641], [0.157, 5.072, 14.296], [8.62, 5.064, 6.868], [3.021, 6.167, 8.174], [3.762, 0.499, 12.513], [7.574, 3.762, 10.66], [5.055, 8.604, 10.574], [6.913, 2.876, 11.82], [3.412, 8.382, 13.399], [7.468, 4.748, 15.546], [7.215, 6.092, 11.695], [2.45, 4.68, 5.965], [6.457, 4.384, 8.197], [3.416, 8.642, 6.429], [3.221, 0.674, 7.608], [8.358, 5.876, 9.338], [1.993, 8.897, 7.225], [6.089, 3.212, 7.146], [7.709, 5.754, 16.796], [8.752, 9.887, 7.49], [2.376, 6.126, 6.66], [6.188, 8.374, 7.98], [5.011, 3.895, 6.142], [3.579, 1.795, 10.075], [4.94, 7.825, 13.433], [4.462, 0.968, 11.146], [9.232, 0.253, 6.191], [8.318, 5.23, 10.806], [10.066, 3.606, 14.507], [0.744, 7.982, 7.752], [3.233, 3.182, 7.961], [9.786, 8.64, 7.663], [1.166, 7.616, 9.29], [7.53, 5.58, 7.984], [8.826, 3.444, 6.769], [0.48, 1.343, 7.808], [0.002, 1.269, 6.249], [3.533, 9.895, 5.399], [2.233, 5.759, 10.816], [3.462, 3.5, 6.361], [7.404, 2.807, 6.298], [4.726, 8.61, 7.362], [8.807, 0.345, 8.81], [3.287, 2.171, 5.455], [6.346, 3.912, 12.946], [3.953, 1.818, 8.51], [1.587, 10.307, 13.622], [2.821, 0.724, 6.002], [8.55, 3.631, 15.084], [9.991, 2.781, 5.842], [5.722, 1.898, 11.442], [9.069, 2.975, 8.311], [6.467, 5.517, 12.981], [6.768, 6.92, 7.562], [9.789, 1.638, 8.868], [0.836, 6.633, 6.821], [3.146, 9.961, 13.61], [7.237, 9.408, 7.316], [4.804, 10.168, 10.286], [10.108, 1.905, 10.476], [10.388, 2.567, 13.239], [3.229, 7.18, 5.748], [1.272, 0.677, 5.488], [9.7, 5.183, 11.566], [1.439, 8.775, 17.287], [6.27, 8.296, 9.579], [3.553, 8.884, 20.944], [0.804, 5.272, 20.655], [3.597, 1.691, 20.901], [9.973, 5.324, 24.552], [1.916, 5.33, 24.591], [7.484, 3.582, 22.783], [5.165, 0.092, 20.514], [0.768, 0.074, 24.172], [1.155, 3.015, 19.47], [10.01, 3.574, 22.595], [1.917, 8.824, 24.591], [9.452, 9.055, 18.24], [4.717, 5.336, 24.533], [2.462, 1.625, 19.188], [3.348, 8.829, 23.057], [10.086, 3.641, 20.5], [4.709, 3.364, 16.862], [6.688, 7.196, 19.02], [4.719, 1.835, 24.535], [1.297, 10.462, 19.461], [10.01, 7.076, 22.595], [4.758, 7.081, 22.575], [3.769, 3.298, 18.814], [8.799, 2.04, 20.837], [8.601, 5.332, 23.079], [3.372, 5.077, 16.98], [8.6, 1.832, 23.079], [0.768, 7.077, 24.174], [7.486, 7.084, 22.784], [6.008, 0.084, 24.167], [4.717, 8.833, 24.531], [2.572, 8.857, 19.175], [0.769, 3.576, 24.174], [2.23, 0.076, 22.773], [4.757, 3.579, 22.578], [0.97, 5.767, 17.113], [10.476, 0.037, 15.587], [3.816, 7.218, 18.906], [6.01, 3.583, 24.166], [8.905, 3.769, 18.863], [6.888, 0.044, 19.101], [7.157, 5.334, 24.596], [6.116, 1.91, 20.556], [2.232, 3.579, 22.776], [9.973, 8.832, 24.551], [7.594, 7.802, 15.53], [6.157, 5.28, 20.478], [1.919, 1.825, 24.591], [8.767, 8.539, 20.753], [6.01, 7.084, 24.163], [8.745, 5.354, 20.902], [9.28, 6.616, 18.713], [5.077, 7.057, 20.466], [7.603, 5.314, 18.951], [1.162, 7.435, 19.412], [3.349, 1.828, 23.059], [7.16, 1.835, 24.601], [7.482, 0.085, 22.785], [5.006, 3.602, 20.436], [7.157, 8.835, 24.597], [3.348, 5.331, 23.059], [7.723, 2.036, 19.129], [2.229, 7.079, 22.772], [8.6, 8.834, 23.078], [6.133, 8.832, 20.695], [5.443, 1.564, 16.887], [3.674, 5.294, 20.871], [4.756, 0.082, 22.578], [9.977, 1.826, 24.548], [10.008, 0.072, 22.592], [10.127, 6.894, 20.575], [0.104, 0.126, 17.615], [7.4, 5.913, 14.328], [8.3, 9.154, 14.286], [5.68, 8.265, 14.813], [2.385, 5.331, 19.048], [7.692, 8.818, 19.165], [0.938, 6.057, 12.476], [3.222, 3.133, 15.424], [0.086, 7.408, 17.407], [1.885, 1.21, 17.297], [9.096, 1.261, 17.958], [1.847, 1.399, 15.18], [5.154, 10.064, 16.668], [5.051, 6.224, 13.242], [0.216, 7.982, 13.231], [6.353, 3.649, 18.559], [9.64, 7.609, 15.871], [8.086, 1.932, 12.372], [7.029, 8.855, 17.082], [6.018, 4.141, 15.668], [4.036, 10.336, 18.738], [10.114, 9.532, 13.878], [2.056, 4.751, 15.615], [0.621, 3.153, 15.669], [3.68, 10.45, 15.067]]}, "structure_after_r2SCAN": {"cell_angstrom": [10.5, 10.5, 30.0], "elements": "Si O O O O O Si O O O O O Si Si O Si O O O Si O O O Si O Si Si Si O O Si Si O Si Si Si O O O Si Si O Si O O Si O O O O O Si O Si O O O O Si O Si O Si O O O O O O O O O O O O O O O Hf Hf O O O O O Hf Hf Hf Hf O O O O O O O Hf O Hf Hf O Hf O Hf Hf O O O O O Hf O O O O O O Hf O O O Hf O O Hf Hf O Hf O O Hf O Hf Hf O Hf O O O O O O Hf Hf O O O Eu Nb Eu O Nb O O Eu Eu O O O O O O O O Nb Nb O O", "tags": "110111110011111110000100100001110110001000001000001010101010001011100111111222121221212111212211212222212221112112122112121111122212212211122211111111111111111111111111", "positions_angstrom": [[9.533, 1.588, 12.014], [2.524, 5.579, 14.297], [5.498, 1.942, 7.968], [5.515, 8.488, 12.098], [9.519, -0.007, 12.279], [3.76, 7.634, 10.205], [2.532, 6.709, 9.633], [0.128, 4.84, 14.273], [8.62, 5.064, 6.868], [3.021, 6.167, 8.174], [3.523, 0.442, 12.439], [7.409, 3.672, 10.598], [5.017, 8.555, 10.547], [6.783, 2.769, 11.771], [3.175, 8.244, 13.125], [7.169, 4.434, 15.526], [7.216, 5.969, 11.766], [2.45, 4.68, 5.965], [6.457, 4.384, 8.197], [3.416, 8.642, 6.429], [3.221, 0.674, 7.608], [8.318, 5.823, 9.378], [1.993, 8.897, 7.225], [6.089, 3.212, 7.146], [7.307, 5.354, 16.846], [8.752, 9.887, 7.49], [2.376, 6.126, 6.66], [6.188, 8.374, 7.98], [5.011, 3.895, 6.142], [3.59, 1.815, 10.08], [4.713, 7.713, 13.287], [4.361, 0.867, 11.128], [9.232, 0.253, 6.191], [8.252, 5.086, 10.807], [9.933, 3.427, 14.526], [0.744, 7.982, 7.752], [3.233, 3.182, 7.961], [9.786, 8.64, 7.663], [1.175, 7.613, 9.292], [7.53, 5.58, 7.984], [8.826, 3.444, 6.769], [0.48, 1.343, 7.808], [0.002, 1.269, 6.249], [3.533, 9.895, 5.399], [2.182, 5.666, 10.76], [3.462, 3.5, 6.361], [7.404, 2.807, 6.298], [4.726, 8.61, 7.362], [8.807, 0.345, 8.81], [3.287, 2.171, 5.455], [6.074, 3.79, 12.823], [3.953, 1.818, 8.51], [1.298, 10.131, 13.447], [2.821, 0.724, 6.002], [8.395, 3.52, 14.993], [9.991, 2.781, 5.842], [5.724, 1.622, 11.471], [9.069, 2.975, 8.311], [6.256, 5.38, 12.901], [6.768, 6.92, 7.562], [9.789, 1.638, 8.868], [0.836, 6.633, 6.821], [2.866, 9.81, 13.43], [7.237, 9.408, 7.316], [4.62, 10.079, 10.225], [10.083, 1.859, 10.497], [10.32, 2.322, 13.314], [3.229, 7.18, 5.748], [1.272, 0.677, 5.488], [9.634, 4.924, 11.563], [1.115, 8.422, 17.306], [6.272, 8.32, 9.585], [3.184, 8.476, 20.978], [0.421, 4.866, 20.671], [3.246, 1.284, 20.92], [9.622, 4.904, 24.56], [1.564, 4.91, 24.599], [7.133, 3.162, 22.791], [4.812, -0.29, 20.541], [0.416, -0.346, 24.18], [0.825, 2.574, 19.564], [9.659, 3.154, 22.602], [1.566, 8.403, 24.599], [9.121, 8.693, 18.23], [4.366, 4.916, 24.541], [2.166, 1.236, 19.165], [2.997, 8.408, 23.064], [9.73, 3.231, 20.523], [4.507, 3.022, 16.901], [6.318, 6.784, 19.034], [4.368, 1.415, 24.542], [0.953, 10.104, 19.441], [9.658, 6.656, 22.603], [4.407, 6.66, 22.582], [3.444, 2.908, 18.835], [8.445, 1.629, 20.849], [8.25, 4.912, 23.087], [3.254, 4.763, 17.035], [8.249, 1.412, 23.086], [0.417, 6.656, 24.181], [7.135, 6.664, 22.791], [5.658, -0.336, 24.174], [4.366, 8.413, 24.538], [2.199, 8.471, 19.23], [0.418, 3.155, 24.181], [1.878, -0.344, 22.781], [4.406, 3.159, 22.586], [0.775, 5.474, 17.098], [10.205, -0.298, 15.56], [3.451, 6.861, 18.941], [5.659, 3.163, 24.174], [8.557, 3.365, 18.893], [6.537, -0.336, 19.145], [6.806, 4.913, 24.604], [5.765, 1.52, 20.559], [1.881, 3.159, 22.784], [9.622, 8.412, 24.558], [7.265, 7.556, 15.477], [5.785, 4.87, 20.447], [1.568, 1.405, 24.599], [8.422, 8.133, 20.776], [5.659, 6.663, 24.171], [8.377, 4.942, 20.922], [8.926, 6.209, 18.726], [4.72, 6.659, 20.481], [7.246, 4.916, 18.934], [0.775, 7.089, 19.474], [2.998, 1.408, 23.067], [6.809, 1.415, 24.609], [7.131, -0.335, 22.792], [4.667, 3.209, 20.461], [6.806, 8.415, 24.605], [2.997, 4.911, 23.066], [7.388, 1.638, 19.148], [1.878, 6.659, 22.78], [8.249, 8.414, 23.085], [5.753, 8.433, 20.704], [5.031, 1.165, 16.982], [3.339, 4.886, 20.915], [4.406, -0.338, 22.586], [9.626, 1.405, 24.555], [9.657, -0.348, 22.6], [9.745, 6.475, 20.594], [-0.2, -0.239, 17.609], [7.0, 5.674, 14.384], [7.996, 8.94, 14.317], [5.352, 8.01, 14.758], [2.037, 4.907, 19.071], [7.335, 8.42, 19.17], [0.884, 5.928, 12.454], [3.037, 2.858, 15.42], [-0.264, 7.038, 17.423], [1.553, 0.873, 17.296], [8.77, 0.854, 17.995], [1.559, 1.157, 15.141], [4.712, 9.638, 16.652], [4.844, 6.134, 12.973], [-0.08, 7.78, 13.213], [6.022, 3.248, 18.537], [9.238, 7.152, 15.882], [8.04, 2.02, 12.406], [6.686, 8.485, 17.088], [5.834, 3.593, 15.601], [3.652, 9.969, 18.806], [9.797, 9.364, 13.79], [1.941, 4.525, 15.616], [0.397, 2.964, 15.753], [3.383, 10.167, 14.935]]}, "run_times": ["melt and quench of 2 cells with the learned potential PET-MAD, 64 runs (168 atoms): 2,501 to 6,194 s each on 4 vCPUs (AMD EPYC, Intel Xeon).", "r²SCAN relaxation in VASP, 128 runs (168 atoms): 1,434 to 18,487 s each on 16 vCPUs (AMD EPYC, Intel Xeon).", "HSE06 single point in VASP, 4 runs (168 atoms): 1,682 to 2,807 s each on 16 vCPUs (AMD EPYC, Intel Xeon)."]}